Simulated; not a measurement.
{"title": "SiH₂I₂(g) → SiH₂I* + I*, at whichever two nearby dimer atoms give the lowest path (bare Si and bare Si) on Si(001)-2×1", "sort": "dissociative adsorption", "process": "epitaxy on Si from the vapour, or its doping, pretreatment or contamination", "equation": "SiH₂I₂(g) → SiH₂I* + I*", "surface": "Si(001)-2×1: rows of dimers, eight to a cell. It is clean. The site is whichever two nearby dimer atoms give the lowest path (Si and Si), which are bare. In the equation, * marks a group on the surface.", "molecules": ["diiodosilane"], "series": [{"series": "dissociative adsorption, as the reaction changes (crystal: Si; face: (001)-2×1; cover of the other sites: none; at whichever two nearby dimer atoms give the lowest path (bare Si and bare Si))", "what_changes": "the reaction", "here": "SiH₂I₂(g) → SiH₂I* + I*"}, {"series": "dissociative adsorption, as the crystal changes (reaction: SiH₂I₂(g) → SiH₂I* + I*; face: (001)-2×1; cover of the other sites: none; site: whichever two nearby dimer atoms give the lowest path)", "what_changes": "the crystal", "here": "Si, at whichever two nearby dimer atoms give the lowest path (bare Si and bare Si)"}], "method": {"slab": "The slab has 7 atomic layers, and was built at the bulk's r²SCAN+rVV10 lattice constants. Its lowest two layers are held, as is the underside's ending of H. The top's reconstruction and cover were chosen, and weren't tested against others. For this record DFT relaxed all but the 64 held atoms of the slab's 144 (Si₁₁₂H₃₂), in a periodic cell of 15.37 by 15.37 Å at 90° (2.36 nm²) that is 27.5 Å high.", "dft": "Plane-wave PAW DFT in our DFT code, with a cutoff of 510 eV (around which the plane waves fade out), the single k-point (0.25, 0.25), Gaussian smearing of 0.02 eV and a dipole correction. Each gas is one molecule in a box, at the same cutoff. Structures were converged on r²SCAN+rVV10's own forces, to 0.03 eV/Å unless a doubt says otherwise, by our optimiser, in which a learned potential only chooses the next point. Each energy is then a single point with a search for lower electronic states, magnetic ones included. The values in HSE06-D3(BJ), rev-vdW-DF2 and RPBE are such single points on r²SCAN+rVV10's structures, and not those methods' own minima or saddles. RPBE has no dispersion term, so can put a state that dispersion binds, as it does a large adsorbed molecule, far too high.", "search": "Paths were searched with the potential PET-MAD (PET-MAD-S 1.6, learned from r²SCAN without spin), with D3(BJ) added. From 10 choices of reacting atoms it relaxed 112 poses with the bonds half made, tried to climb from 19 of them to saddles, and drove the bonds from 26 other starts, and found 6 paths, repeats included. The choices were of these sorts: the two halves go to the two atoms of one dimer; the two halves go to neighbouring atoms of two dimers in one row; the two halves go to facing atoms of two dimer rows; the two halves go to opposite ends of two neighbouring dimers. 4 of the lowest paths were then tried in DFT. The record gives one that runs downhill from the gas if there is one, and otherwise the lowest, preferring those without side reactions. Each saddle has a negative curvature in DFT, and was followed down on both sides. A lower path, or another reaction altogether, may exist. Any barrier between the gas and the path's start wasn't searched for in DFT.", "zero_point_terms": "They are harmonic, from the vibrations of 12 atoms at and around the reacting bonds, with all the others held. Each is for r²SCAN+rVV10's own states, and needn't suit a method whose value is between others. ", "warnings": "The optimiser's points go through the program's interface for dynamics, which can warn of a trajectory's energy whenever the search jumps to an unrelated structure. A real change of electronic state at a given structure shows against its single point, and is then listed as a doubt."}, "known_errors": ["This sort of step missed our check against measurements. Against 3 measured activation energies of hydrides' and HCl's sticking on Si(001) and Ge(001), with zero-point terms added and the lowest of our mechanisms for each, r²SCAN+rVV10 was off by 0.33 eV on average (98% of their mean size), and too low in each. On the same structures the error was 0.26 eV (77%) in HSE06-D3(BJ), 0.21 eV (62%) in rev-vdW-DF2, 0.19 eV (57%) in RPBE. An apparent activation energy of sticking is only a rough measure of the saddle's energy from the gas.", "In 94 random steps of this kind, a second search with two to four times the tries found a path more than 0.1 eV lower, or one with no barrier, in 6, where barriers averaged 1.0 eV. Six slower ones hadn't ended, and neither search can find a mechanism that wasn't among its routes.", "On our structures, mostly of non-metals, VASP's single points repeated 133 of r²SCAN+rVV10's barriers to 0.008 eV on average (1% of their mean size), and 159 reaction energies to 0.012 eV (1%). A finer k-mesh moved such values by under 0.01 eV on average (under 1%), and by 0.17 eV at most.", "Energies are electronic ones, extrapolated to no smearing, with no zero-point, thermal or entropy terms and no spin–orbit coupling. They hold for this slab and coverage, and the slab's size wasn't varied for this case."], "doubts": ["Some of these results are doubtful; see the notes after them."], "reacting_bonds": {"site_and_mechanism": "the two halves go to neighbouring atoms of two dimers in one row", "bonds_to_form": ["Si145–Si11", "I146–Si15"], "bonds_to_break": ["Si145–I146"]}, "outcome": "One saddle was found on the path.", "values": [{"quantity": "barrier"}, {"quantity": "saddle's energy from the gas"}, {"quantity": "reverse barrier"}, {"quantity": "largest rise"}, {"quantity": "adsorption energy", "definition": "The energy of the path's start less that of the reactants apart. It's negative where the gas binds. In that state Si15–I146 formed already, though none of the step's bonds has parted. Only places near the reacting sites were searched.", "eV": {"r²SCAN+rVV10": -0.78, "HSE06-D3(BJ)": -1.08, "rev-vdW-DF2": -0.77, "RPBE": 0.04}, "agreement": "The slab's 3 methods with dispersion agree on the sign, and span 0.31 eV, or 40% of r²SCAN+rVV10's value. RPBE, without dispersion, has the opposite sign to r²SCAN+rVV10.", "zero_point_term_to_add_eV": {"r²SCAN+rVV10": 0.01}}, {"quantity": "reaction energy", "definition": "The energy of the path's end less that of the reactants apart. It's negative where the step releases energy. The product is the minimum in which this path ends, relaxed again from a start with unpaired spins, and may not be the lowest.", "eV": {"r²SCAN+rVV10": -2.92, "HSE06-D3(BJ)": -3.18, "rev-vdW-DF2": -2.56, "RPBE": -1.65}, "agreement": "The slab's 3 methods with dispersion agree on the sign, and span 0.62 eV, or 21% of r²SCAN+rVV10's value. RPBE, without dispersion, has the same sign as r²SCAN+rVV10.", "zero_point_term_to_add_eV": {"r²SCAN+rVV10": 0.02}}, {"quantity": "reaction energy to the lowest product found", "definition": "The same equation's energy, to the lowest product of a separate search over sites and conformers, which a learned potential proposed and DFT relaxed. No path to that product was calculated. This case's series take this value. Its route or site, before it relaxed: the two halves go to the two atoms of one dimer. In it Si11 is bonded to Si145, Si23, Si27 and Si12; Si12 is bonded to Si24, Si28, Si11 and I146; Si145 is bonded to H148, H149, Si11 and I147; I146 is bonded to Si12. It's also held by Si7–I147.", "eV": {"r²SCAN+rVV10": -2.99, "HSE06-D3(BJ)": -3.3, "rev-vdW-DF2": -2.8, "RPBE": -1.88}, "agreement": "The slab's 3 methods with dispersion agree on the sign, and span 0.50 eV, or 17% of r²SCAN+rVV10's value. RPBE, without dispersion, has the same sign as r²SCAN+rVV10."}], "notes": ["HSE06-D3(BJ)'s values are less sure, since the program warned of the surface before the step, the path's start, the saddle and the path's end (dispersion reference change)."], "states": {"about": "All of these are r²SCAN+rVV10's, unless a key names another method. An atom's number is its place in the cell, and a bonded neighbour is any atom within about 1.3 times the sum of the covalent radii, which at a saddle can be a mere contact. Energies count from the surface before the step, with any arriving gas far away. An imaginary wavenumber is from DFT's curvature along a direction that the optimiser's model gave, so its size is a lower limit. Stiff vibrations are the harmonic ones above 1300 cm⁻¹, of the atoms around the reacting bonds alone. Bader's charges are left out where their basins were doubtful, and on a slab with covalent bonds between like atoms, where their signs can mislead. Löwdin's are on another scale, and are too positive by the electrons that their orbitals miss, as their mean shows. Atoms' moments are Hirshfeld's. A slab's gap and edges are those of the whole thin slab at its k-points, surface states and underside included, so they aren't the material's own. Those points omit Γ, so they can overstate even the slab's gap, and serve only to compare states. Where a molecule has no bound empty level, its LUMO is a state of its box. The dipole is the whole cell's, and is positive where its positive end is on top.", "in_order": [{"state": "the surface before the step", "is": "a minimum", "bonded_neighbours_Å": {"Si11": "Si12 2.34, Si23 2.39, Si27 2.39", "Si15": "Si27 2.33, Si31 2.33, Si16 2.34"}, "loewdin_charges_e": {"Si11": -0.12, "Si15": 0.24, "mean of all atoms": 0.04}, "gap_eV": {"r²SCAN+rVV10": 0.58, "HSE06-D3(BJ)": 0.96}, "band_edges_from_the_vacuum_eV": {"r²SCAN+rVV10": {"highest_filled": -5.34, "lowest_empty": -4.76}, "HSE06-D3(BJ)": {"highest_filled": -5.51, "lowest_empty": -4.55}}, "dipole_e_Å": -0.33}, {"state": "the arriving gas", "is": "a molecule of SiH₂I₂", "lengths_Å": {"Si145–I146": 2.44}, "stiff_vibrations_per_cm": [2246, 2263], "bonded_neighbours_Å": {"Si145": "H148 1.48, H149 1.48, I146 2.44, I147 2.44", "I146": "Si145 2.44"}, "loewdin_charges_e": {"Si145": 0.59, "I146": -0.1, "mean of all atoms": 0.06}, "homo_lumo_gap_eV": {"r²SCAN+rVV10": 4.9, "HSE06-D3(BJ)": 5.47}}, {"state": "the path's start", "is": "a minimum", "energy_eV": -0.78, "lengths_Å": {"Si145–Si11": 4.01, "I146–Si15": 2.81, "Si145–I146": 2.51}, "stiff_vibrations_per_cm": [2236, 2279], "bonded_neighbours_Å": {"Si11": "Si12 2.33, Si23 2.38, Si27 2.38", "Si15": "Si27 2.35, Si31 2.35, Si16 2.41, I146 2.81", "Si145": "H148 1.47, H149 1.48, I147 2.42, I146 2.51", "I146": "Si145 2.51, Si15 2.81"}, "loewdin_charges_e": {"Si11": -0.18, "Si15": 0.17, "Si145": 0.56, "I146": 0.15, "mean of all atoms": 0.04}, "gap_eV": {"r²SCAN+rVV10": 0.57, "HSE06-D3(BJ)": 0.95}, "dipole_e_Å": 0.09}, {"state": "the saddle", "is": "a saddle", "energy_eV": -0.6, "lengths_Å": {"Si145–Si11": 3.11, "I146–Si15": 2.73, "Si145–I146": 2.59}, "angles_deg": {"I146–Si145–Si11": 87, "Si145–I146–Si15": 109}, "imaginary_wavenumber_per_cm": 103, "stiff_vibrations_per_cm": [2180, 2200], "bonded_neighbours_Å": {"Si11": "Si12 2.35, Si27 2.36, Si23 2.38", "Si15": "Si27 2.35, Si31 2.37, Si16 2.41, I146 2.73", "Si145": "H149 1.48, H148 1.48, I147 2.44, I146 2.59", "I146": "Si145 2.59, Si15 2.73"}, "loewdin_charges_e": {"Si11": -0.16, "Si15": 0.16, "Si145": 0.5, "I146": 0.16, "mean of all atoms": 0.04}, "gap_eV": {"r²SCAN+rVV10": 0.59, "HSE06-D3(BJ)": 0.97}, "dipole_e_Å": -0.06}, {"state": "the path's end", "is": "a minimum", "energy_eV": -2.92, "lengths_Å": {"Si145–Si11": 2.34, "I146–Si15": 2.5, "Si145–I146": 4.07}, "stiff_vibrations_per_cm": [2208, 2240], "bonded_neighbours_Å": {"Si11": "Si145 2.34, Si23 2.35, Si27 2.36, Si12 2.39", "Si15": "Si27 2.35, Si31 2.36, Si16 2.40, I146 2.50", "Si145": "H148 1.48, H149 1.48, Si11 2.34, I147 2.59", "I146": "Si15 2.50"}, "loewdin_charges_e": {"Si11": 0.01, "Si15": 0.18, "Si145": 0.44, "I146": -0.11, "mean of all atoms": 0.04}, "moments_muB": {"cell": 0.0, "Si12": -0.56, "Si16": 0.55}, "gap_eV": {"r²SCAN+rVV10": 0.56, "HSE06-D3(BJ)": 0.93}, "dipole_e_Å": -0.03, "other_bonds_since_the_reactants": "Si7–I147 formed"}]}, "structures": {"about": "Positions in Å of the reacting groups and the atoms that hold them, with the vacuum along +z. The slab is periodic in its plane, so two bonded atoms may be printed a cell apart. The minima and saddles are r²SCAN+rVV10's.", "the path's start": "Si7 8.67 3.84 14.54; Si11 8.33 7.70 15.22; Si12 10.55 7.70 14.52; Si15 8.58 11.52 14.73; Si16 10.92 11.53 15.32; Si23 7.79 5.87 13.80; Si27 7.81 9.52 13.78; Si31 7.81 13.53 13.78; Si145 5.72 9.78 17.45; I146 7.42 11.62 17.30; I147 6.45 8.02 18.95; H148 4.52 10.43 18.01; H149 5.57 9.27 16.07", "the saddle": "Si7 8.65 3.85 14.56; Si11 8.32 7.77 15.16; Si12 10.57 7.71 14.52; Si15 8.57 11.48 14.76; Si16 10.92 11.52 15.32; Si23 7.76 5.88 13.82; Si27 7.82 9.54 13.67; Si31 7.79 13.51 13.82; Si145 6.11 8.81 17.08; I146 7.41 11.04 17.18; I147 6.76 6.95 18.53; H148 4.98 9.38 17.86; H149 5.59 8.51 15.73", "the path's end": "Si7 8.61 3.89 14.78; Si11 8.43 7.65 14.89; Si12 10.82 7.64 14.89; Si15 8.38 11.52 14.93; Si16 10.77 11.53 14.96; Si23 7.83 5.77 13.61; Si27 7.77 9.60 13.74; Si31 7.78 13.53 13.82; Si145 7.42 7.18 16.95; I146 7.43 11.24 17.23; I147 7.36 4.60 17.15; H148 8.10 7.54 18.21; H149 5.97 7.49 17.03"}, "notes_on_the_results": {"doubts": ["A further relaxation, which began with an unpaired electron on each lone dangling bond, lowered the path's end by 0.15 eV in r²SCAN+rVV10, and the values use that form. The way to it wasn't calculated, and any other state with two such bonds may be too high by about as much.", "The program warned of the lowest product in HSE06-D3(BJ) (dispersion reference change).", "Another proposed path, which might be lower, came to nothing in DFT. It reacted in another way first."]}, "run_times": ["relaxations with the learned potential PET-MAD and D3(BJ) (144 atoms): 34 s on 8 vCPUs (AMD EPYC).", "r²SCAN+rVV10 relaxation in our DFT code, with the learned potential PET-MAD choosing the steps, 13 runs (144 to 152 atoms): 44 to 765 s each on 16 vCPUs (AMD EPYC, AMD EPYC 9755, Intel Xeon, Intel Xeon 6975P-C).", "r²SCAN+rVV10 single point in our DFT code, with a search for lower electronic states, 15 runs (144 to 149 atoms): 110 to 646 s each on 16 vCPUs (AMD EPYC, AMD EPYC 9755, Intel Xeon).", "search for the step's paths with the learned potential PET-MAD and D3(BJ) (149 atoms): 7,772 s on 16 vCPUs (AMD EPYC).", "r²SCAN+rVV10 relaxation of a molecule in our DFT code, with the learned potential PET-MAD choosing the steps (5 atoms): 22 s on 8 vCPUs (AMD EPYC).", "r²SCAN+rVV10 single point of a molecule in our DFT code, with a search for lower electronic states (5 atoms): 25 s on 8 vCPUs (AMD EPYC).", "r²SCAN+rVV10 search for saddles and their ends in our DFT code, with the learned potential PET-MAD choosing the steps (149 atoms): 5,510 s on 16 vCPUs (AMD EPYC).", "rev-vdW-DF2 single point of a molecule in our DFT code, with a search for lower electronic states (5 atoms): 13 s on 8 vCPUs (AMD EPYC).", "RPBE single point of a molecule in our DFT code, with a search for lower electronic states (5 atoms): 8 s on 8 vCPUs (AMD EPYC).", "HSE06-D3(BJ) single point of a molecule in our DFT code, with a search for lower electronic states (5 atoms): 17 s on 8 vCPUs (AMD EPYC).", "rev-vdW-DF2 single point in our DFT code, with a search for lower electronic states, 2 runs (144 to 149 atoms): 59 to 118 s each on 16 vCPUs (AMD EPYC, Intel Xeon).", "RPBE single point in our DFT code, with a search for lower electronic states, 2 runs (144 to 149 atoms): 51 to 90 s each on 16 vCPUs (AMD EPYC, Intel Xeon).", "HSE06-D3(BJ) single point in our DFT code, with a search for lower electronic states (144 atoms): 22 s on one H200.", "rev-vdW-DF2 single points on 3 structures in our DFT code, with a search for lower electronic states (149 atoms): 322 s on 16 vCPUs (AMD EPYC).", "RPBE single points on 3 structures in our DFT code, with a search for lower electronic states (149 atoms): 234 s on 16 vCPUs (AMD EPYC).", "HSE06-D3(BJ) single points on 3 structures in our DFT code, with a search for lower electronic states (149 atoms): 3,604 s on 16 vCPUs (Intel Xeon).", "r²SCAN+rVV10 force constants by finite differences in our DFT code, 4 runs (144 to 149 atoms): 400 to 8,846 s each on 16 vCPUs (AMD EPYC, Intel Xeon).", "r²SCAN+rVV10 force constants by finite differences in our DFT code (5 atoms): 101 s on 8 vCPUs (AMD EPYC).", "search for the lowest product with the learned potential PET-MAD and D3(BJ) (149 atoms): 419 s on 16 vCPUs (AMD EPYC).", "HSE06-D3(BJ) single point in our DFT code, with a search for lower electronic states (149 atoms): 796 s on 16 vCPUs (AMD EPYC)."]}